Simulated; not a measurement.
{"formula": "InSiSe3", "space_group": "C2/m", "property": "point defect", "of": {"defect": "N on Se's site", "site": ["Se", "4i", 0.1432, 0, 0.9197]}, "method": {"name": "r²SCAN+rVV10 supercell at one k-point, searched from several starting structures in PBEsol, corrected for its size, and set against HSE06's band edges", "program": "VASP 6.6.1, with our DFT code for the band edges and the permittivity, and pydefect 0.10.1 for the correction", "known_error": "Twenty-four acceptors' levels were 0.26 eV from measured ones on average, and mostly too deep, and localised holes were up to 0.8 eV too deep; formation energies were 0.5 eV off for Schottky and Frenkel pairs, nearly all in halides, and a like calculation of neutral oxygen vacancies was 0.8 eV off."}, "caution": "Some of these results are doubtful; see the notes after them.", "structure": {"cell": {"a": 13.063, "b": 3.724, "c": 10.424, "beta": 91.78}, "sites": [["In", "4i", 0.0912, 0, 0.4362], ["Si", "4i", 0.403, 0, 0.2054], ["Se", "4i", 0.1432, 0, 0.9197], ["Se", "4i", 0.3118, 0, 0.3888], ["Se", "4i", 0.4239, 0, 0.7574]], "relaxed_in": "r²SCAN+rVV10", "starting_structure": "a calculated one from the Alexandria database"}, "values": {"host_band_gap_eV": 1.25, "stable_charges": [1, 0, -1], "transition_levels": [{"charges": "+1/0", "above_valence_band_eV": 0.09, "below_conduction_band_eV": 1.16}, {"charges": "0/-1", "above_valence_band_eV": 0.23, "below_conduction_band_eV": 1.03}], "formation_energy_with_fermi_level_at_valence_band_top_eV": {"+1": 2.63, "0": 2.72, "-1": 2.95}, "formation_energy_with_fermi_level_in_mid_gap_eV": 2.32, "growth_for_these_energies": {"favours_the_defect": "most", "chemical_potentials_from_elements_at_0_K_eV": {"N": -2.31, "Se": -0.73}, "in_equilibrium_with": ["the phases into which the crystal would decompose, in its place", "solid InSe from the Materials Project", "solid SiSe₂ (structure by analogy)", "solid In₂Se₃ from the Materials Project", "solid Si₃N₄ from the Materials Project"]}, "unpaired_electrons": {"+1": 0, "0": 1, "-1": 0}}, "ground_state": {"method": "r²SCAN+rVV10", "program": "our DFT code", "energy_above_hull_meV_per_atom": 112, "magnetic_order": "none"}, "notes_on_the_results": {"notes": ["Charges from +1 to −1 were calculated, in a supercell of 50 atoms whose images lie 10.4 Å apart. There, at one mean-value k-point, away from Γ, VASP relaxed eleven defect structures with PBEsol, and then, with r²SCAN+rVV10, the best at each charge that the defect held. A relaxation stops, often at its first step in the second functional, once it is predicted to gain under 4 meV more in the first or 8 meV in the second, and that gain is counted. One that runs out of steps may have up to 50 meV left. The size correction (after Kumagai and Oba) uses a static permittivity of 8.6 to 19.3 by axis. Of three sites it is on the one that is lowest at a charge of −1, by 0.15 and 0.27 eV in PBEsol. Its other charges were started only there, and on another site its levels may differ.", "Aligned by the mean electrostatic potential, HSE06's valence-band top lies 0.16 eV below r²SCAN+rVV10's, and its conduction-band bottom 0.20 eV above r²SCAN+rVV10's, whose gap is 0.90 eV with the supercell's settings. Unless it is said below, a deep level stays put while those edges move, so its depth changes by that edge's shift.", "At the level (0/−1) the hole is localised on and around one In (one with 1 In and 5 Se neighbours). Its energy is taken from the orbital that it empties, in the distorted cell with that orbital filled, since r²SCAN would spread it out, and moves with the valence-band top from r²SCAN to HSE06. In our tests holes that spread this far over their neighbours came out 0.2 to 0.3 eV too deep in a cell of the usual size. So this acceptor may really be shallow.", "At a charge of −1, it has 2 Si at 1.66 Å, where Se had 2 Si at 2.34 Å, and lies 0.8 Å off the site. At a charge of +1, it has 2 Si at 1.65 Å, where Se had 2 Si at 2.34 Å, and lies 0.8 Å off the site. At a charge of 0 the defect has the localised hole. 17% of its orbital is on one In, with 16% on another In and 25% in all on four Se, up to 4.5 Å away. The first In's bond to In, of 2.78 Å, lengthens by 0.27 Å, and its 5 bonds to Se, of 2.78 to 2.95 Å, shorten by between 0.03 and 0.13 Å.", "These energies put the crystal 59 meV per atom above its competing phases of other formulas, so it is taken as level with them, which narrows the chemical potentials' range or fixes them.", "The following capture's numbers are only for information, and aren't settled, since the carrier is loosely trapped, and in GaN such a one's emission came out 0.8 eV too low. At a charge of 0 the defect can capture an electron from the conduction-band bottom, which frees 1.03 eV. The atoms then move, by 2.8 amu^½ Å in mass-weighted distance, and give 0.39 eV to phonons, so the emission peaks at 0.64 eV. Of that relaxation, 0.11 eV is the correction for the cell's size, mostly for the ions' polarisation beyond it. The motion and its forces are only those within the cell. By the forces that set off that motion, the phonons' mean energy is 22 meV, and so the Huang–Rhys factor is 18. That makes the band 0.22 eV wide at half its height in the cold, and 0.34 eV at 300 K. The two states' parabolas cross 0.26 eV up, which is the classical barrier to capture without light. Any error in HSE06's gap passes into these energies.", "N₂ is taken as no richer than at 1000 K and 1 bar, and all else is at 0 K. No growth is in equilibrium with so unstable a crystal. Its own atoms' chemical potentials are on average 0.06 eV higher than those that are used, and one element's may be many times that, which would shift the formation energies, but not the levels.", "The level (+1/0) lies so near the valence-band top that the charge +1 may not be stable. The charge 0 is stable by only 0.07 eV, which is within this method's error, so it may not be stable at all. Only the nearest neighbours are listed, so longer bonds may be left out.", "The remaining notes are on the crystal's structure and ground state.", "The crystal lies 112 meV per atom above another structure of this formula, one built by analogy with a form of InSiTe₃, in space group P-31m.", "At its size, the gap in r²SCAN+rVV10 is typically 20 to 40% too narrow, by our tests, and can be under half the real one."]}, "run_times": {"this_property": ["Our DFT code, r²SCAN single point, 2 runs (10 atoms): 14 s (40 k-points) and 23 s (160 k-points) on 4 vCPUs (AMD EPYC).", "Our DFT code, r²SCAN single point with band energies (10 atoms, 40 k-points, bands at 100 k-points): 13 s on 16 vCPUs (AMD EPYC).", "Our DFT code, r²SCAN single point with band energies, 2 runs (10 atoms, 40 k-points): 21 s (bands at 54 k-points) and 25 s (bands at 50 k-points) on 4 vCPUs (AMD EPYC).", "Our DFT code, HSE06 single point with band energies (10 atoms, 80 k-points, bands at 4 k-points): 3.2 min on 16 vCPUs (AMD EPYC).", "Our DFT code, r²SCAN single point with band energies (10 atoms, 96 k-points, bands at 4 k-points): 28 s on 4 vCPUs (Intel Xeon).", "Our DFT code, r²SCAN DFPT Γ-point phonons, permittivity and Born charges with their ground state (10 atoms, 96 k-points, further k-points of its own for the field's response): 44 s on 16 vCPUs (AMD EPYC).", "pydefect, finite-size charge corrections, 33 runs: 2 to 4 s each on 4 vCPUs, summing to 92 s.", "Its runs, timed or not, include those on the perfect crystal, and any on an element, but not those behind its hull of competing phases."]}}